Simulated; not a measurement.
{"formula": "Mg3Al2Si3O12", "space_group": "Ia-3d", "property": "the optical frequencies, with the atoms that move in each", "method": {"name": "lattice dynamics at Γ, starting from the crystal as relaxed in vdW-DF-cx", "program": "VASP 6.6.1", "run_in": "vdW-DF-cx", "as_run": ["VASP calculated the vibrations at Γ from displacements in vdW-DF-cx, for the relaxed crystal."], "in_general": "The harmonic frequencies at the zone centre of the primitive cell are calculated in the ground state's own method and magnetic order, for a metal or an insulator. They leave out the longitudinal shift, anharmonicity and the rest of the zone, so they can't show that a crystal is stable. Against 15 or more crystals' measurements, r²SCAN's and HSE06's highest frequency was typically 2 or 3% off, more if soft. Our DFT code gives the force constants, or VASP the forces on displaced atoms, from which our own scripts take them. The scripts impose the crystal's symmetry and the acoustic sum rule, and find the modes."}, "notes": ["VASP calculated the vibrations at Γ from displacements in vdW-DF-cx, for the relaxed crystal."], "values": {"lowest_optical_vibration_at_Γ_in_cm⁻¹": 134, "highest_vibration_at_Γ_without_the_longitudinal_shift_in_cm⁻¹": 1036}, "structure": {"cell": {"a": 11.498}, "sites": [["Mg", "24c", 0.125, 0, 0.25], ["Al", "16a", 0, 0, 0], ["Si", "24d", 0.375, 0, 0.25], ["O", "96h", 0.0327, 0.5514, 0.3468]], "relaxed_in": "vdW-DF-cx", "starting_structure": "a measured one from the Crystallography Open Database"}, "notes_on_the_results": {"notes": ["Optical vibrations at Γ in cm⁻¹, each with the element that has the largest share of its kinetic energy: 134 (×3, 77% Mg), 134 (×3, 43% O), 137 (×3, 53% Mg), 139 (73% O), 143 (×3, 93% Mg), 170 (×3, 92% Mg), 173 (×3, 54% Mg), 176 (×3, 78% O), 193 (×3, 79% Mg), 200 (×3, 50% O), 203 (×2, 41% Mg), 203 (×2, 58% O), 204 (×3, 30% Mg), 207 (×3, 62% O), 215 (×3, 56% O), 219 (×3, 40% O), 230 (53% Mg), 253 (×3, 46% O), 257 (×3, 83% O), 264 (×3, 84% Mg), 274 (×3, 84% O), 281 (×3, 64% O), 281 (×3, 36% O), 293 (×2, 70% Mg), 303 (56% O), 305 (67% O), 306 (84% Mg), 307 (×2, 99% O), 311 (×3, 64% O), 320 (×3, 83% Mg), 327 (×3, 53% O), 328 (×3, 54% O), 330 (×3, 56% O), 333 (×3, 70% O), 333 (×2, 63% O), 334 (×3, 78% O), 337 (×2, 68% O), 341 (×3, 70% O), 354 (100% O), 363 (53% O), 363 (×2, 75% O), 365 (×2, 78% O), 368 (×3, 60% O), 368 (×3, 87% O), 374 (×3, 79% O), 377 (89% O), 391 (×3, 68% O), 406 (×3, 41% Al), 414 (×2, 51% O), 430 (79% O), 439 (×3, 61% O), 441 (×3, 56% Al), 450 (68% O), 459 (×3, 93% O), 459 (×3, 88% O), 473 (×3, 89% O), 485 (×3, 79% O), 485 (×3, 75% O), 493 (×2, 61% O), 494 (×3, 73% O), 500 (×2, 98% O), 505 (72% Al), 518 (×3, 53% Al), 527 (×3, 42% O), 536 (×2, 72% O), 545 (100% O), 556 (×3, 85% O), 559 (63% O), 569 (×3, 45% O), 575 (×3, 91% O), 604 (×2, 74% O), 618 (×3, 65% O), 620 (×3, 80% O), 626 (×3, 62% O), 635 (×2, 59% O), 648 (×3, 58% O), 692 (65% O), 836 (×3, 64% O), 839 (×2, 100% O), 851 (×3, 59% O), 852 (×3, 80% O), 854 (×3, 61% O), 859 (×3, 93% O), 882 (97% O), 883 (×3, 63% O), 883 (×2, 90% O), 883 (×3, 59% O), 890 (×3, 65% O), 892 (100% O), 918 (×2, 57% O), 920 (×2, 54% O), 930 (×3, 70% O), 948 (×3, 68% O), 950 (×3, 60% O), 1003 (64% O), 1018 (58% O), 1036 (×3, 62% O). In a polar crystal these are the transverse frequencies.", "Each element's frequency in cm⁻¹, if one of its atoms moved in every primitive cell, all in step, with the other atoms held, as a root mean square over sites and directions: Mg 262, Al 454, Si 647 and O 564. The root mean square of all the frequencies at Γ, with the three acoustic ones as zero, is 534 cm⁻¹."]}, "run_times": {"this_calculation": ["VASP, vdW-DF-cx forces in one displaced cell for Γ phonons, 11 runs (80 atoms, 3×3×3 k-mesh): 32 to 81 min each on 16 vCPUs, summing to 8.9 h."]}}